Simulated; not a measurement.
{"formula": "Ir4ZnAl3", "space_group": "Pmmm", "property": "plasma frequency and Fermi velocity", "method": {"name": "r²SCAN", "program": "The DFT code and BoltzTraP2 26.3.1", "known_error": "In our tests on 28 metals, its plasma frequencies missed the measured ones by 13% in the median and were mostly too high, most of all in the magnets Fe and FeSn, at 1.7 and 2.6 times the measured."}, "notes": ["BoltzTraP2 interpolated the bands from 336 irreducible k-points. The sums over the Fermi surface are at 300 K, without spin–orbit coupling. The plasma frequency is Drude's, unscreened. All electrons are taken to have one mean free path λ, which isn't calculated. Correlations that make electrons heavier are left out."], "values": {"plasma_frequency_eV": 5.51, "rms_fermi_velocity_1e5_m_per_s": 10.6, "resistivity_times_mean_free_path_1e-16_ohm_m2": 17.5, "lowest_plasma_frequency_eV": 5.26, "highest_plasma_frequency_eV": 5.72, "resistivity_times_mean_free_path_along_best_axis_1e-16_ohm_m2": 16.0, "resistivity_times_mean_free_path_along_worst_axis_1e-16_ohm_m2": 19.7}, "structure": {"cell": {"a": 2.989, "b": 4.239, "c": 8.468}, "sites": [["Ir", "1a", 0, 0, 0], ["Ir", "1c", 0, 0, 0.5], ["Ir", "2r", 0, 0.5, 0.2554], ["Zn", "1f", 0.5, 0.5, 0], ["Al", "1h", 0.5, 0.5, 0.5], ["Al", "2s", 0.5, 0, 0.2473]], "relaxed_in": "r²SCAN", "starting_structure": "a calculated one from the Alexandria database"}, "ground_state": {"method": "r²SCAN", "program": "dft", "energy_above_hull_meV_per_atom": 7, "magnetic_order": "none"}, "notes_on_the_results": {"notes": ["The plasma frequency is 5.72 eV along a, 5.54 along b and 5.26 along c, with a root mean square of 5.51. On their own k-mesh, these sums have 0.14 states per eV and atom at the Fermi level.", "The resistivity times λ is 16.0 × 10⁻¹⁶ Ω m² along a, 17.2 along b and 19.7 along c, with a harmonic mean of 17.5.", "The remaining notes are on the crystal's structure and ground state.", "The crystal lies 7 meV per atom above another structure of this formula, one built by analogy with a form of Sc₄ZnAl₃, in space group R-3m."]}, "run_times": {"this_property": ["r²SCAN single point with band energies (8 atoms, 420 k-points, bands at 130 k-points): 20 s on 4 vCPUs (AMD EPYC).", "r²SCAN single point with band energies, 2 runs (8 atoms, 420 k-points): 12 s (bands at 336 k-points) and 14 s (bands at 320 k-points) on 16 vCPUs (AMD EPYC).", "BoltzTraP2, band interpolation and Boltzmann transport, 2 runs (8 atoms): 6 s (4 bands, 336 irreducible k-points) and 7 s (5 bands, 130 irreducible k-points) on 4 vCPUs (AMD EPYC).", "Together these used 9.1 vCPU-minutes."]}}